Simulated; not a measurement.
{"formula": "AgCu2IrCl8", "space_group": "P-1", "property": "orbital make-up of the electronic states", "method": {"name": "r²SCAN+U (U = 3 eV on Cu), with Löwdin's projections of the states", "program": "our DFT code", "known_error": "In our tests on eleven compounds of Cr to Ni, VASP's U, which acts on other orbitals than our DFT code's, gave the d states 1 to 9 points more of the valence edge, in one made the lowest empty state another band's, and moved the d states' centre up by up to 0.4 eV and the anion's p down by up to 0.6 in the five where those were compared, while another choice of orbitals often changes a share by 10 to 60% of itself."}, "notes": ["Our DFT code projects the states on free atoms' orbitals, made orthogonal by Löwdin's method, and our own script averages over energy, so counts and shares are approximate.", "A shell's centre is the mean energy of the middle 80% of its filled states, over all its element's atoms, and its marks are the means around their 10% and 90% points. Its count includes its share of the bonds, so a formally empty shell has one too.", "Energies are from the Fermi level, and states are counted down to −12 eV, or −17 for Cl 3p. A shell may have gaps between its marks, so its centre is a mean and needn't be a level. Weight in a distant band can pull a mark far out, and the centre too.", "The U lowers the filled states of the shell that it acts on and raises the empty ones, so these figures depend on its size.", "Densities of states are of both spins, and are converged to about 5%, except beside narrow peaks and in dips. Those at the Fermi level are averaged over about 0.1 eV, so beside a steep edge they take in its tail.", "The rest of the states lies in shells that aren't named, such as most elements' outer s, or in no orbital, as between the atoms. Most metals' empty p shells aren't projected on, so their neighbours' counts and shares take in part of that weight.", "These states are calculated without spin–orbit coupling, which would split Ir 5d.", "The remaining notes are on the crystal's structure and ground state.", "r²SCAN+U can choose the wrong magnetic order, or give one to a crystal that really has none."], "caution": "The crystal's structure or ground state is in some doubt; see the notes after the results.", "values": {"filled_shells": {"Ag 4d": {"electrons_per_atom": 9.6, "centre_eV": -3.24, "lower_mark_eV": -4.9, "upper_mark_eV": -1.6}, "Cu 3d": {"electrons_per_atom": 9.7, "centre_eV": -2.0, "lower_mark_eV": -3.9, "upper_mark_eV": -0.7}, "Ir 5d": {"electrons_per_atom": 7.2, "centre_eV": -3.0, "lower_mark_eV": -5.7, "upper_mark_eV": -0.3}, "Cl 3p": {"electrons_per_atom": 5.4, "centre_eV": -3.25, "lower_mark_eV": -5.4, "upper_mark_eV": -0.9}}, "states_at_the_fermi_level_per_eV_per_atom": 0.52, "mean_states_per_eV_per_atom_in_ranges_from_the_fermi_level": {"−1.5 to 0 eV": 1.07, "−0.3 to 0 eV": 0.53, "0 to 0.3 eV": 0.52, "0 to 1.5 eV": 0.11}, "shares_at_the_fermi_level_percent": {"Cl 3p": 47, "Ir 5d": 23, "Cu 3d": 18, "Ag 4d": 11, "the rest": 2}, "states_at_the_fermi_level_per_eV_per_atom_of_its_element": {"Ag 4d": 0.66, "Cu 3d": 0.55, "Ir 5d": 1.43, "Cl 3p": 0.36}}, "structure": {"cell": {"a": 6.054, "b": 6.465, "c": 7.798, "alpha": 67.99, "beta": 85.78, "gamma": 74.18}, "sites": [["Ag", "1a", 0, 0, 0], ["Cu", "2i", 0.4563, 0.3273, 0.1963], ["Ir", "1b", 0, 0, 0.5], ["Cl", "2i", 0.0962, 0.1976, 0.6657], ["Cl", "2i", 0.0929, 0.2632, 0.2214], ["Cl", "2i", 0.3743, 0.7661, 0.53], ["Cl", "2i", 0.3959, 0.7364, 0.0615]], "relaxed_in": "r²SCAN+U (U = 3 eV on Cu)", "starting_structure": "a calculated one from the Alexandria database"}, "ground_state": {"method": "r²SCAN+U", "program": "our DFT code", "energy_above_hull_meV_per_atom": 49, "magnetic_order": "antiferromagnetic", "kind_of_order_is_decided_in_this_method": false}, "notes_on_the_results": {"notes": ["Within 1.5 eV of the Fermi level the density of states, per eV and atom and averaged over about 0.1 eV, is highest (1.30) at −0.85 eV. Within 1.5 eV of the Fermi level it is lowest (0.000) at +1.30 eV.", "The remaining notes are on the crystal's structure and ground state.", "The magnetic order is undecided, since the lowest states are too close to rank with confidence.", "The crystal comes out as a metal with its U, which suits insulators: a U favours moments, and an order of charges or orbitals that would open a gap can be missed.", "Spin–orbit coupling takes the ground state's largest spin moment from 0.23 to 0.14 μB."]}, "run_times": {"this_property": ["Our DFT code, r²SCAN+U single point with density of states (24 atoms, 90 k-points, 594-point k-mesh for the density of states, spin-polarised): 6.0 min on 16 vCPUs (Intel Xeon)."]}}